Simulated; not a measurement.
{"formula": "Cs6WAs4", "space_group": "P6_3mc", "property": "electric field gradients and quadrupole couplings", "method": {"name": "r²SCAN+rVV10", "program": "dft", "known_error": "In our tests on 74 crystals, 83 quadrupole couplings of various elements lay typically 10% from the measured ones, and within 25% four times in five, though small ones can be far off."}, "notes": ["The gradients are for atoms at rest. Vzz is the tensor's principal value of largest size. A coupling is the size of eQVzz/h, for the isotope's tabulated quadrupole moment Q (Stone, IAEA, INDC(NDS)-0833, 2021). A site's number counts its element's sites in the structure's order.", "Spin–orbit coupling is left out, which can move the gradients at and beside W. In our tests it moved some heavy elements' by next to nothing, and Bi's in Bi₂Se₃ by over half.", "We haven't compared a gradient at W with measurement, so the known error doesn't cover it."], "caution": "The crystal's structure or ground state is in some doubt; see the notes after the results.", "structure": {"cell": {"a": 10.889, "c": 8.842}, "sites": [["Cs", "6c", 0.1454, 0.8546, 0], ["Cs", "6c", 0.4634, 0.5366, 0.309], ["W", "2b", "1/3", "2/3", 0.7079], ["As", "2b", "1/3", "2/3", 0.9787], ["As", "6c", 0.2119, 0.7881, 0.6226]], "relaxed_in": "r²SCAN+rVV10", "starting_structure": "a calculated one from the Alexandria database"}, "values": {"sites": {"Cs1": {"Vzz_1e21_V_per_m2": 7.1, "asymmetry": 0.32, "isotope": "133Cs", "quadrupole_coupling_size_MHz": 0.589, "highest_NQR_line_MHz": 0.125}, "Cs2": {"Vzz_1e21_V_per_m2": -13.0, "asymmetry": 0.12, "isotope": "133Cs", "quadrupole_coupling_size_MHz": 1.08, "highest_NQR_line_MHz": 0.231}, "W": {"Vzz_1e21_V_per_m2": 2.64, "asymmetry": 0.0}, "As1": {"Vzz_1e21_V_per_m2": -5.93, "asymmetry": 0.0, "Vzz_axis": "along c (towards a neighbouring W)", "isotope": "75As", "quadrupole_coupling_size_MHz": 44.6, "highest_NQR_line_MHz": 22.3}, "As2": {"Vzz_1e21_V_per_m2": -4.09, "asymmetry": 0.61, "Vzz_axis": "towards a neighbouring W", "isotope": "75As", "quadrupole_coupling_size_MHz": 30.8, "highest_NQR_line_MHz": 16.3}}}, "ground_state": {"method": "r²SCAN+rVV10", "program": "dft", "energy_above_hull_meV_per_atom": 0, "magnetic_order": "none"}, "notes_on_the_results": {"notes": ["By Löwdin's projections, As1's p orbital along the axis of Vzz holds 1.25 electrons, and the two across it 1.28 each on average; As2's p orbital along the axis of Vzz holds 1.26 electrons, and the two across it 1.29 each on average. These counts move charge from anions to cations, so they compare only between sites with like neighbours, and to about 0.03 electron. In our tests an imbalance of under 0.2 electron followed the gradient poorly.", "The remaining notes are on the crystal's structure and ground state.", "At its size, the gap in r²SCAN+rVV10 is typically 20 to 40% too narrow, by our tests, and can be under half the real one."]}, "run_times": {"this_property": ["r²SCAN+rVV10 single point with electric field gradients (22 atoms, 80 k-points): 54 s on 16 vCPUs (Intel Xeon).", "r²SCAN+rVV10 single point (22 atoms, 80 k-points): 52 s on 16 vCPUs (Intel Xeon).", "Together these used 28 vCPU-minutes."]}}